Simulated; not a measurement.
{"formula": "RaGdCuS3", "space_group": "Cmcm", "property": "relaxed structure and formation energy", "method": {"name": "r²SCAN", "program": "dft", "known_error": "On compounds other than oxides and halides in our tests, it missed measured formation enthalpies by 0.06 eV per atom and volumes by 1.6% on average."}, "notes": ["DFT took every step of the relaxation. No distortion of lower symmetry was looked for, except any that an order of spins or orbitals brings, so the crystal may be unstable against one.", "The values with spin–orbit coupling rest on a further run, with no atom moved and the spins started along c. All the others leave it out.", "The hull is built from a list of measured and predicted phases of these elements, in the same method. Most of those were relaxed by a learned potential and then loosely by DFT, which in a few left the potential's cell as it was.", "In our tests the cohesive energies of 22 transition metals missed by 0.4 eV per atom on average, and a compound carries its elements' errors in proportion.", "A label such as S1 counts that element's sites, in the structure's order.", "Rough estimates, from structures that learned potentials relaxed, put some other structures of this formula higher, and DFT didn't calculate them.", "Nearly all the compounds of Ra from which the hull is built are copies of like elements' compounds, so a missing competing phase is likelier than usual.", "Radium has no stable isotope, so this crystal is radioactive.", "Its gap is called direct or indirect in the zone of the magnetic cell, which is twice as large as the crystal's primitive cell and folds its bands.", "The gap in r²SCAN is typically 20 to 30% too narrow, by our tests.", "r²SCAN can choose the wrong magnetic order, or give one to a crystal that really has none."], "structure": {"cell": {"a": 4.072, "b": 13.861, "c": 10.363}, "sites": [["Ra", "4c", 0, 0.2576, 0.25], ["Gd", "4a", 0, 0, 0], ["Cu", "4c", 0, 0.5339, 0.25], ["S", "4c", 0, 0.9389, 0.25], ["S", "8f", 0, 0.3709, 0.5643]], "relaxed_in": "r²SCAN", "before_relaxation": {"source": "a guess, made by putting other elements into another crystal's structure, with its cell estimated from like compounds, by learned potentials and a fit to DFT's volumes", "space_group": "Cmcm", "cell": {"a": 4.094, "b": 13.838, "c": 10.424}, "sites": [["Ra", "4c", 0, 0.2554, 0.25], ["Gd", "4a", 0, 0, 0], ["Cu", "4c", 0, 0.5307, 0.25], ["S", "4c", 0, 0.9342, 0.25], ["S", "8f", 0, 0.3682, 0.5673]]}}, "values": {"formation_energy_eV_per_atom": -1.922, "energy_above_hull_meV_per_atom": 0, "cohesive_energy_eV_per_atom": 4.96, "band_gap_eV": 1.52, "gap_is_direct": false, "least_direct_gap_eV": 1.67, "density_g_per_cm3": 6.17, "volume_Å3_per_atom": 24.37, "magnetic_order": "antiferromagnetic", "kind_of_order_is_decided_in_this_method": true, "net_moment_μB_per_formula_unit": 0.0, "formation_energy_with_spin_orbit_eV_per_atom": -1.921, "band_gap_with_spin_orbit_eV": 1.52, "dimensions_of_bonding": 3, "is_polar": false, "nearest_neighbours_Å": {"Cu–S": 2.33, "Gd–S": 2.73, "Ra–S": 3.23}, "neighbours": {"Ra": "8 S (2 at 3.23, 4 at 3.32 and 2 at 3.62 Å)", "Gd": "6 S (2 at 2.73 and 4 at 2.79 Å) and 4 Cu at 3.33 Å [GdS₆ octahedron, angles 86 to 94°]", "Cu": "4 S (2 at 2.33 and 2 at 2.42 Å) and 4 Gd at 3.33 Å [CuS₄ tetrahedron, angles 108 to 114°]", "S1": "2 Cu at 2.42 Å (114° apart), 2 Gd at 2.73 Å and 2 Ra at 3.23 Å", "S2": "1 Cu at 2.33 Å, 2 Gd at 2.79 Å and 3 Ra (2 at 3.32 and 1 at 3.62 Å)"}, "shortest_distances_of_other_pairs_Å": {"Ra–Cu": 3.71}, "lowest_mixture_of_other_formulas": [{"formula": "RaGd2S4", "space_group": "Pnma", "share_of_atoms": 0.583, "formation_energy_eV_per_atom": -2.4, "structure_is_by_analogy": true}, {"formula": "RaCu3S3", "space_group": "Pm-3n", "share_of_atoms": 0.292, "formation_energy_eV_per_atom": -0.905, "structure_is_by_analogy": true}, {"formula": "RaS", "space_group": "Fm-3m", "share_of_atoms": 0.083, "formation_energy_eV_per_atom": -2.269, "structure_is_by_analogy": true}, {"formula": "Cu", "share_of_atoms": 0.042}], "energy_above_that_mixture_meV_per_atom": -69}, "notes_on_the_results": {"notes": ["Through its 8 S, Ra shares faces with 2 Ra, edges with 4 Ra, 6 Gd and 3 Cu, and corners with 4 Gd and 4 Cu. Through its 6 S, Gd shares edges with 6 Ra, 2 Gd and 4 Cu, and corners with 4 Ra and 2 Gd (Gd–S–Gd 144°). Through its 4 S, Cu shares edges with 3 Ra and 4 Gd, and corners with 4 Ra and 2 Cu (Cu–S–Cu 114°).", "The formation energy is relative to bcc Ra, ferromagnetic hcp Gd, fcc Cu and orthorhombic S₈.", "The relaxed crystal is itself among the listed phases, one built by analogy with a form of BaGdCuS₃."]}, "run_times": {"relaxation_and_ground_state": ["r²SCAN single point, 8 runs (spin-polarised): from 84 s (12 atoms, 48 k-points, light settings) to 4.8 min (12 atoms, 48 k-points) on 4 vCPUs (Intel Xeon), summing to 25 min.", "r²SCAN single point, 6 runs (spin-polarised): from 20 s (24 atoms, 24 k-points, light settings) to 3.8 min (24 atoms, 72 k-points) on 16 vCPUs, summing to 12 min.", "r²SCAN relaxation (12 atoms, 48 k-points, spin-polarised, 9 steps): 3.0 min on 16 vCPUs (Intel Xeon).", "r²SCAN single point with band energies, 4 runs (24 atoms, spin-polarised): from 66 s (12 k-points, bands at 14 k-points) to 4.2 min (72 k-points, bands at 68 k-points) on 16 vCPUs (Intel Xeon), summing to 12 min.", "r²SCAN+SOC single point with band energies (24 atoms, 12 k-points, bands at 14 k-points): 12 min on 16 vCPUs (Intel Xeon).", "Together these used 12 vCPU-hours."]}}